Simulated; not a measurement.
{"formula": "SrSnSb2", "space_group": "I4/mcm", "property": "Bader charges", "method": {"name": "r²SCAN+rVV10, with Bader's analysis of the density", "program": "our DFT code", "known_error": "In our tests on over 100 crystals, our DFT code's and VASP's mean charges of an element differed by 0.01 e in the median, and by about 0.3 e at most, in perchlorates, where our DFT code's match a calculation with all the electrons."}, "notes": ["A Bader charge is not an oxidation state: in a salt it's usually smaller, and in an alloy it also counts how the atoms share the space.", "Our own script averages the atoms' charges, and gives any maximum of the density on a bond between two like atoms of a non-metal or metalloid to those atoms.", "Electrons between the atoms, as in an electride, count as an atom's unless the density has a maximum there.", "The values leave out spin–orbit coupling."], "values": {"mean_charges_e": {"Sr": 1.39, "Sn": 0.31, "Sb": -0.85}, "mean_basin_volumes_Å3": {"Sr": 20.5, "Sn": 26.3, "Sb": 38.7}}, "structure": {"cell": {"a": 8.248, "c": 7.297}, "sites": [["Sr", "4a", 0, 0, 0.25], ["Sn", "4b", 0, 0.5, 0.25], ["Sb", "8h", 0.1907, 0.6907, 0]], "relaxed_in": "r²SCAN+rVV10", "starting_structure": "a calculated one from the Alexandria database"}, "ground_state": {"method": "r²SCAN+rVV10", "program": "our DFT code", "energy_above_hull_meV_per_atom": 20, "magnetic_order": "none"}, "run_times": {"this_property": ["Our DFT code, r²SCAN+rVV10 single point with Bader charges (8 atoms, 7×7×7 k-mesh): 23 s on 4 vCPUs (AMD EPYC)."]}}